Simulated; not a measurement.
{"step": "Si2Cl6* → 2 SiCl3*", "covered_by": "Nb*, 26 in the cell, or 16.9 a nm²", "face": "NbSi₂(10-12)", "about": "Part of a network of reactions for the thermal atomic layer deposition of NbSi2 on itself. The slab was cut from the crystal at rev-vdW-DF2's lattice (a = 4.810, c = 6.607 Å), and is 7.6 Å thick, with its lowest 52% of atoms held and Si outermost. In rev-vdW-DF2 it had the lowest surface energy, by only 1 to 3%, of 24 endings of 6 low-index faces that aren't polar, each in its smallest cell, at chemical potentials midway between those of the film's equilibria with its two neighbouring solids. In rev-vdW-DF2's tests of this slab with Cl, CO and an adatom, a finer k-mesh than the energies' moved an energy of adsorption by up to 0.006 eV (0.5%), a wider cell (where the site was the same) by 0.01 eV (1.0%), and more held layers by 0.03 eV (2.5%), where the percentages are of those energies' mean size.", "method": "Plane-wave PAW DFT in our DFT code. rev-vdW-DF2 made the structures and vibrations, from starts that learned potentials proposed, and r²SCAN+rVV10, optB88-vdW and RPBE are single points on those structures. optB88-vdW is close kin to rev-vdW-DF2, so their agreement shows little. RPBE has no dispersion, so it binds large fragments too weakly, to the slab and to each other. A star marks what is adsorbed. Energies are electronic, with no zero-point energy unless they say so. PET-MAD ran with D3 dispersion. The slab is Nb27Si60, with its lowest 45 atoms held, in a cell of 1.53 nm² by 30 Å, with a dipole correction. Its k-mesh is 2×2 shifted for structures and 3×3 shifted for energies, which are extrapolated from a Gaussian smearing of 0.2 eV. Each energy had a search for lower electronic states. rev-vdW-DF2's also tested for a magnet, and the other methods have spin only where it found one. In a bond or a structure the slab's atoms are marked (s) and the layer's (l), and z is from the slab's highest atom under the layer alone. Atoms count as bonded within 1.22 times the sum of their covalent radii plus 0.1 Å, and hollows of different stacking aren't told apart. Wavenumbers are with the slab held still, so by the reduced mass the stretch of a bond to one of its atoms is too low, by up to about half where that atom is much the lighter. The layer is held still too, so the stretch of a heavy atom's bond to one of its light atoms can be several times too low. The layer serves as the surface. Its atoms stay near their places in the lowest arrangement found in which all touch the slab, and none of the slab's moves by over about 1.8 Å. Each energy is taken against that layer alone. Whatever the equation names is added to the whole layer. Whether such a layer would form, or last at a process's temperature, isn't tested here. Each reactant and product is at its lowest found, in a cell of its own with the whole layer. But Si2Cl6* was sought by landing the free molecule, so a lower form may lie behind a barrier. A path may pass through such a form, and the values still count from the given one.", "the_layer_alone_in_rev-vdW-DF2": {"copies_by_their_bonds": {"Nb to 1 Si": 9, "Nb to 1 Nb and 2 Si": 4, "Nb to 2 Nb and 5 Si": 3, "Nb to 1 Nb and 3 Si": 3, "Nb to 3 Nb and 4 Si": 3, "Nb to 2 Nb and 3 Si": 2, "Nb to 1 Nb and 1 Si": 1, "Nb to 2 Nb and 4 Si": 1}, "contacts_of_bonding_length_between_copies": {"Nb–Nb": 82}, "it_rebuilds_the_face": "It moves atoms of the slab by up to about 1.8 Å."}, "search": "The learned potential PET-MAD began 18 scans and 40 guesses with the bonds half made, and refined the lowest. DFT tried 3 of its lowest paths, and a lower one may exist. Moves between sites are taken to be faster than the step.", "known_errors": ["Against 15 barriers of small molecules on Ru, Rh, Ir and NiAl, derived from measurements (three are those of functionals that match molecular beams, one of them RPBE), the mean absolute error was 0.41 eV (46% of the mean size) in rev-vdW-DF2, 0.50 (55%) in r²SCAN+rVV10, 0.35 (39%) in optB88-vdW and 0.16 (18%) in RPBE. On average rev-vdW-DF2 put the 7 from the gas 0.56 eV (77%) too low, the 5 splittings on the surface 0.29 eV (31%) too low and the 3 recombinations 0.28 eV (22%) too high. In rev-vdW-DF2, 29 differences between them of over 0.2 eV (0.87 on average) were 58% off, and 86% had the right sign. So rev-vdW-DF2 missed our pass mark (0.2 eV and 25%, with differences under 50% off and 85% right in sign). RPBE met it. Trends between faces are barely tested. No measured case had a halogen, a precursor or a large ligand, or was on Mo or a silicide.", "That check is of clean faces. Among spectators only two values were checked, water's binding among O on Ru and CO's barrier to burning among O on Rh (with 0.44 of a layer, against the measured 0.5), and the mean absolute error was 0.18 eV (20% of the mean size) in rev-vdW-DF2, 0.33 (37%) in r²SCAN+rVV10, 0.18 (21%) in optB88-vdW and 0.27 (30%) in RPBE. These are too few for a pass.", "A lower arrangement may exist. A fragment that is no step's reactant has seldom had such a start.", "Of 161 random states and tops on covered faces, a search twice as long from another seed found one lower by over 0.1 eV for 29 (18%), by 1.12 eV at most, and only a higher one for 25. It found one for 1 of the 2 that had none.", "In 14 random cases with no spin in the narrower cells, VASP's r²SCAN+rVV10 gave the saddles' heights over their two ends within 0.008 eV of this program's on average (1.0% of their mean size), and 0.04 eV at worst."], "outcome": "On the lowest proposed path DFT couldn't converge this step's saddle, so the barrier is only an estimate, which may be too high or too low. The top is no stationary point: DFT relaxed it with its reacting coordinates held where PET-MAD's path was highest, and with springs on any other bond within the adsorbate that was about to part. Its distances from the slab were held too, as a first relaxation slid away from that point or was otherwise unsound. ", "in_rev-vdW-DF2": {"apart": {}, "at_the_top": {"bonds_to_the_slab_Å": {"Cl1–Nb(l)": [2.58, 3.03], "Cl3–Nb(l)": [2.6], "Cl6–Nb(l)": [2.63]}, "own_bonds_Å": {"Cl1–Si2": 2.62, "Si2–Cl3": 2.35, "Si2–Cl4": 2.13, "Si2–Si5": 2.36, "Si5–Cl6": 2.26, "Si5–Cl7": 2.08, "Si5–Cl8": 2.1}, "bader_charge_e": -1.43, "bader_charges_e": {"Cl1": -0.69, "Si2": 1.22, "Cl3": -0.69, "Cl4": -0.71, "Si5": 1.63, "Cl6": -0.76, "Cl7": -0.72, "Cl8": -0.72}, "work_function_eV": {"the_layer_alone": 4.13, "with_it": 4.89}, "wavenumbers_cm-1": "77i 48i 5i 24 31 36 53 59 84 88 101 108 126 150 169 179 184 222 260 269 367 445 485 545", "structure_Å": "Cl1 0.00 0.00 3.31; Si2 1.12 -1.95 4.64; Cl3 3.43 -1.63 4.34; Cl4 0.89 -0.93 6.49; Si5 1.31 -4.06 5.69; Cl6 1.52 -5.64 4.09; Cl7 2.60 -4.81 7.14; Cl8 -0.68 -4.45 6.26; Nb(l) 0.42 -0.89 0.92; Nb(l) -1.59 2.27 2.10; Nb(l) 3.96 -1.74 1.79; Nb(l) 3.25 -5.30 2.14"}}, "notes": ["Si2Cl6* has no energy on this layer, as no state was found in which both stay whole.", "The clean face's top is no saddle."], "doubts": ["Some of these results are doubtful; see the notes after them."], "notes_on_the_results": {"doubts": ["The top moves distant atoms of the slab or the layer by up to 0.72 Å, so its energy may include a change of the face itself.", "The layer itself may not last. In rev-vdW-DF2 a structure of it in which one of the slab's atoms left its site lay 1.15 eV lower, and was set aside."]}, "run_times": ["a search for a fragment's layers with the learned potential PET-MAD (117 atoms): 2,998 s on 16 vCPUs (AMD EPYC).", "anneals by molecular dynamics, and relaxations with a learned potential, and not DFT (113 atoms): 100 s on one shared H100.", "relaxations with a learned potential, and not DFT (113 atoms): 2 s on one shared H100.", "rev-vdW-DF2 relaxation of a slab in our DFT code, 5 runs (113 atoms): 235 to 406 s each on 16 vCPUs (AMD EPYC, Intel Xeon).", "rev-vdW-DF2 single point on a slab in our DFT code, with a search for lower electronic states, 6 runs (113 to 121 atoms): 34 to 1,480 s each on 16 vCPUs (AMD EPYC, Intel Xeon).", "a search for a fragment's poses with the learned potential PET-MAD (121 atoms): 1,946 s on 16 vCPUs (AMD EPYC).", "a search for a step's saddles with the learned potential PET-MAD, 2 runs (121 atoms): 3,852 to 5,135 s each on 16 vCPUs (AMD EPYC, Intel Xeon).", "rev-vdW-DF2 search for a saddle and its ends in our DFT code, with the learned potential PET-MAD choosing the steps (121 atoms): 6,176 s on 16 vCPUs (Intel Xeon).", "r²SCAN+rVV10 single point on a slab in our DFT code, with a search for lower electronic states, 3 runs (113 to 121 atoms): 257 to 560 s each on 16 vCPUs (AMD EPYC, Intel Xeon).", "optB88-vdW single point on a slab in our DFT code, with a search for lower electronic states, 3 runs (113 to 121 atoms): 126 to 454 s each on 16 vCPUs (Intel Xeon).", "RPBE single point on a slab in our DFT code, with a search for lower electronic states, 3 runs (113 to 121 atoms): 78 to 113 s each on 16 vCPUs (AMD EPYC, Intel Xeon).", "rev-vdW-DF2 relaxation of a held top in our DFT code, with the learned potential PET-MAD choosing the steps (121 atoms): 331 s on 16 vCPUs (Intel Xeon).", "rev-vdW-DF2 force constants of an adsorbate by finite differences in our DFT code, 2 runs (121 atoms): 758 to 1,565 s each on 16 vCPUs (Intel Xeon)."]}